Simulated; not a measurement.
{"material": "amorphous Al₀.₇Nb₀.₃O₁.₈ on 4H-SiC", "family": "amorphous insulators on GaN and silicon carbide", "design": {"channel": "4H-SiC", "host": "Al", "guest": "Nb", "share": 0.3, "nitrogen": 0}, "what": "one cell of amorphous Al₀.₇Nb₀.₃O₁.₈", "formula": "Al28Nb12O72", "method": "Quenched from the melt with the learned potential PET-MAD, which also gave the vibrations, and relaxed with its cell in r²SCAN (our DFT code). The gap with vibrations is from one snapshot, so its difference from the gap at rest is noisy. A gap is at Γ. It passes over one filled level for every 20 anions, and up to as many empty ones that are spread over fewer than ten atoms. The number of empty levels that are passed over is 4 in r²SCAN, 2 in HSE06, and in dielectric-dependent PBE0 2 at rest and 4 in the snapshot. So those four gaps may not all end on the same level. With 2 empty levels passed over in each, and the same filled ones, the gaps would be 3.92, 5.05, 6.55 and 5.85 eV. Our DFT code is version 0.2.0, and VASP is version 6.6.1, in our patched build r10. PET-MAD gives forces in two ways, as the gradient of its energy and by a quicker direct prediction, which needn't agree with it. This cell was quenched with the gradient, and the glasses in the method's own check against measurements with the direct forces. The optical permittivity is from r²SCAN in VASP.", "check_against_measurements": {"summary": "Barriers for holes were compared with 18 photoemission values from three groups, mostly of simple oxides on GaN. A change of insulator within one group's values was 0.63 eV off, against 1.03 eV for predicting no change, but among the metal oxides alone it was hardly better than predicting no change. Barriers for electrons failed the same check (1.6 eV off, no better than no change), and oxynitrides, the interface's own dipole and the other properties are unchecked.", "properties": {"barrier for holes": {"bar": "missed, with an error in a change of 0.63 eV, where 0.5 was allowed and predicting no change gives 1.03", "least_change_taken_as_resolved": "0.65 eV"}}, "failed": {"barrier for electrons": "an error in a change of 1.63 eV, against a bar of 0.50 and 1.60 for predicting no change"}}, "known_limit": "Against 12 measured cases on GaN and SiC, ten of this method's conduction edges were within about 0.8 eV, as often high as low. MgO's was about 3 eV too low, and that of an oxide of Al and Ti 1.5 eV too high. So a change in the barrier for electrons between insulators was no better than predicting none.", "caveats": ["By our own rule, a cell is partly crystallised if its cations' strongest Bragg peak is over half a perfect crystal's. Glassy ones have 0.15 to 0.4 of it, and some lie between.", "The hybrid's gaps of these glasses can miss those of real films by about 2 eV either way. Silica's is 9.9 eV against a measured 8.9 (Afanas'ev and Stesmans, 2000), and MgO's barriers on GaN are 2.3 eV for holes and 0.1 for electrons, against a measured 1.2 and 2.8 (Supardan and colleagues, 2019)."], "quench_ps": 13.8, "partly_crystallised": false, "density_g_cm3": 3.287, "optical_permittivity_zz": 3.081, "gap_ev": {"r2scan": 4.148, "hse06": 5.053, "dielectric_dependent_pbe0": 6.553, "dielectric_dependent_pbe0_with_vibrations": 6.212}, "cations": {"Al": {"anions_around": 4.357, "median_bond_angstrom": 1.79}, "Nb": {"anions_around": 5.5, "median_bond_angstrom": 1.951}}, "largest_force_left_ev_angstrom": 0.044, "structure_from_learned_potential": {"lattice_angstrom": [[11.69, 0.0, 0.0], [0.0, 11.69, 0.0], [0.0, 0.0, 11.69]], "sites_fractional": [["Al", 0.5673, 0.1194, 0.2605], ["O", 0.2514, 0.5397, 0.9048], ["Nb", 0.898, 0.6064, 0.9559], ["O", 0.0787, 0.2836, 0.5801], ["Nb", 0.7146, 0.2901, 0.0615], ["Al", 0.4183, 0.0042, 0.6222], ["Al", 0.1452, 0.1694, 0.3216], ["O", 0.3332, 0.2501, 0.0645], ["O", 0.2128, 0.8318, 0.4969], ["O", 0.3775, 0.3932, 0.6933], ["O", 0.5718, 0.2245, 0.0791], ["Al", 0.1328, 0.4543, 0.8895], ["Nb", 0.4937, 0.2505, 0.7037], ["O", 0.0289, 0.6532, 0.8128], ["O", 0.8304, 0.5866, 0.0988], ["O", 0.9354, 0.8116, 0.6765], ["O", 0.3512, 0.911, 0.312], ["Nb", 0.9541, 0.9693, 0.7083], ["O", 0.1851, 0.1888, 0.1836], ["Al", 0.5981, 0.3922, 0.2979], ["O", 0.4234, 0.1562, 0.2876], ["O", 0.1375, 0.0244, 0.3673], ["Al", 0.4914, 0.8814, 0.3228], ["Al", 0.5773, 0.4996, 0.9547], ["O", 0.191, 0.7632, 0.9939], ["O", 0.3869, 0.8556, 0.6382], ["O", 0.3787, 0.5695, 0.3199], ["O", 0.2386, 0.0542, 0.9545], ["O", 0.6874, 0.5495, 0.6146], ["O", 0.6072, 0.611, 0.0527], ["Al", 0.0026, 0.3165, 0.4563], ["Nb", 0.0545, 0.2614, 0.735], ["O", 0.0046, 0.1884, 0.3758], ["O", 0.8999, 0.2799, 0.7476], ["O", 0.5617, 0.9622, 0.5872], ["Al", 0.5275, 0.8133, 0.5815], ["Al", 0.2522, 0.7752, 0.6388], ["O", 0.7397, 0.8688, 0.4865], ["Nb", 0.8367, 0.8126, 0.375], ["O", 0.2591, 0.256, 0.376], ["O", 0.0055, 0.9363, 0.8652], ["O", 0.513, 0.7664, 0.4368], ["Al", 0.3799, 0.1827, 0.4338], ["Al", 0.7296, 0.2642, 0.4381], ["O", 0.7616, 0.7989, 0.2273], ["O", 0.7871, 0.6226, 0.8363], ["Al", 0.1164, 0.7238, 0.4549], ["Al", 0.3967, 0.4953, 0.1727], ["Al", 0.6989, 0.5632, 0.1635], ["Nb", 0.2169, 0.4932, 0.3494], ["O", 0.9887, 0.0087, 0.5575], ["Al", 0.4569, 0.2935, 0.0032], ["O", 0.5175, 0.773, 0.2169], ["O", 0.8935, 0.9582, 0.3358], ["Nb", 0.1767, 0.174, 0.0113], ["Al", 0.8775, 0.1139, 0.0238], ["Al", 0.7789, 0.1898, 0.776], ["O", 0.9165, 0.5645, 0.5917], ["Al", 0.6688, 0.0057, 0.4886], ["O", 0.6468, 0.2368, 0.3111], ["O", 0.0032, 0.4835, 0.9568], ["O", 0.7009, 0.4102, 0.1787], ["O", 0.3777, 0.6338, 0.1061], ["O", 0.1564, 0.6369, 0.3419], ["O", 0.8282, 0.2061, 0.1339], ["O", 0.4641, 0.4407, 0.0346], ["O", 0.6966, 0.4072, 0.9496], ["O", 0.7812, 0.187, 0.9269], ["O", 0.3419, 0.6484, 0.6928], ["O", 0.3359, 0.0516, 0.5037], ["O", 0.4687, 0.2422, 0.5371], ["O", 0.079, 0.4171, 0.3768], ["O", 0.8256, 0.974, 0.0376], ["O", 0.7444, 0.1304, 0.4969], ["Al", 0.5039, 0.7248, 0.0639], ["O", 0.1444, 0.2981, 0.8884], ["O", 0.1331, 0.6644, 0.5964], ["Nb", 0.7915, 0.5159, 0.5021], ["Nb", 0.2691, 0.497, 0.6649], ["O", 0.6524, 0.2363, 0.7086], ["O", 0.4207, 0.7265, 0.922], ["O", 0.6089, 0.829, 0.0115], ["O", 0.7919, 0.6326, 0.3981], ["O", 0.5754, 0.7333, 0.6997], ["O", 0.1782, 0.827, 0.7562], ["O", 0.6002, 0.56, 0.2803], ["O", 0.4804, 0.2887, 0.859], ["O", 0.5515, 0.5599, 0.8197], ["O", 0.0675, 0.1085, 0.7425], ["O", 0.0215, 0.1351, 0.0131], ["Al", 0.9908, 0.0395, 0.4144], ["Al", 0.2959, 0.6578, 0.9827], ["O", 0.6632, 0.405, 0.4374], ["O", 0.2576, 0.4255, 0.204], ["O", 0.457, 0.3705, 0.2465], ["O", 0.8208, 0.0481, 0.7362], ["Al", 0.6719, 0.6179, 0.7439], ["O", 0.9544, 0.7476, 0.9915], ["Al", 0.2589, 0.9501, 0.4153], ["Al", 0.3284, 0.269, 0.2196], ["Nb", 0.0833, 0.7975, 0.8843], ["Al", 0.4598, 0.6789, 0.7873], ["O", 0.2675, 0.4803, 0.5092], ["O", 0.9778, 0.7657, 0.4311], ["O", 0.8584, 0.3517, 0.4716], ["O", 0.6162, 0.0191, 0.1575], ["Al", 0.9943, 0.67, 0.6669], ["O", 0.4269, 0.1089, 0.7254], ["O", 0.1313, 0.4418, 0.7332], ["Nb", 0.7064, 0.9016, 0.1085], ["Al", 0.4971, 0.6595, 0.3245], ["O", 0.5788, 0.0003, 0.3645]]}, "structure_after_r2scan": {"lattice_angstrom": [[11.875, -0.395, -0.516], [-0.395, 11.433, -0.268], [-0.516, -0.268, 11.287]], "sites_fractional": [["Al", 0.5638, 0.1217, 0.2377], ["O", 0.2579, 0.5385, 0.8865], ["Nb", 0.9244, 0.6299, 0.9753], ["O", 0.0555, 0.277, 0.5609], ["Nb", 0.7116, 0.2984, 0.0982], ["Al", 0.4228, 0.0153, 0.6241], ["Al", 0.1343, 0.1913, 0.314], ["O", 0.328, 0.2234, 0.0417], ["O", 0.216, 0.8299, 0.4939], ["O", 0.3648, 0.3944, 0.7008], ["O", 0.5635, 0.2083, 0.0812], ["Al", 0.1317, 0.451, 0.8915], ["Nb", 0.4976, 0.2693, 0.7027], ["O", 0.0337, 0.6845, 0.8194], ["O", 0.8472, 0.6018, 0.1062], ["O", 0.9093, 0.7845, 0.6177], ["O", 0.3301, 0.8991, 0.2987], ["Nb", 0.9208, 0.9544, 0.6798], ["O", 0.1768, 0.1789, 0.1692], ["Al", 0.5997, 0.4103, 0.307], ["O", 0.4219, 0.1474, 0.2676], ["O", 0.1333, 0.0325, 0.3582], ["Al", 0.4702, 0.8862, 0.3285], ["Al", 0.5754, 0.4839, 0.9603], ["O", 0.2168, 0.7641, 0.9983], ["O", 0.3929, 0.8666, 0.6532], ["O", 0.3757, 0.5646, 0.3293], ["O", 0.1718, 0.0055, 0.9542], ["O", 0.6981, 0.5664, 0.6294], ["O", 0.6148, 0.6056, 0.0667], ["Al", 0.9884, 0.3083, 0.4241], ["Nb", 0.037, 0.2545, 0.7185], ["O", 0.9861, 0.1717, 0.3457], ["O", 0.8907, 0.272, 0.7438], ["O", 0.5632, 0.9808, 0.5976], ["Al", 0.5273, 0.8274, 0.5996], ["Al", 0.2559, 0.7826, 0.6459], ["O", 0.7321, 0.8812, 0.4912], ["Nb", 0.8467, 0.809, 0.41], ["O", 0.2748, 0.2559, 0.3641], ["O", 0.9737, 0.9127, 0.8262], ["O", 0.4972, 0.7774, 0.4501], ["Al", 0.3894, 0.177, 0.4185], ["Al", 0.7333, 0.2683, 0.4283], ["O", 0.7569, 0.7565, 0.2496], ["O", 0.8014, 0.6458, 0.8584], ["Al", 0.1172, 0.7113, 0.4467], ["Al", 0.4013, 0.4875, 0.1734], ["Al", 0.7206, 0.6002, 0.1892], ["Nb", 0.2262, 0.4752, 0.3423], ["O", 0.9542, 0.9692, 0.5125], ["Al", 0.4555, 0.2805, 0.999], ["O", 0.5167, 0.7801, 0.23], ["O", 0.8708, 0.9393, 0.2995], ["Nb", 0.1572, 0.1568, 0.9989], ["Al", 0.8649, 0.1237, 0.0255], ["Al", 0.768, 0.1794, 0.7744], ["O", 0.9263, 0.5361, 0.6144], ["Al", 0.6635, 0.0141, 0.4922], ["O", 0.6539, 0.2482, 0.2884], ["O", 0.0227, 0.5026, 0.9651], ["O", 0.7141, 0.437, 0.208], ["O", 0.3901, 0.6254, 0.1106], ["O", 0.1482, 0.606, 0.3393], ["O", 0.843, 0.2297, 0.1402], ["O", 0.464, 0.4303, 0.0444], ["O", 0.6977, 0.4004, 0.9774], ["O", 0.7613, 0.1737, 0.9268], ["O", 0.3433, 0.6543, 0.6984], ["O", 0.3415, 0.0514, 0.4946], ["O", 0.4722, 0.2541, 0.5332], ["O", 0.095, 0.3606, 0.3371], ["O", 0.8476, 0.9761, 0.0556], ["O", 0.7451, 0.1424, 0.4974], ["Al", 0.5243, 0.7234, 0.0772], ["O", 0.1395, 0.2895, 0.8821], ["O", 0.1299, 0.6659, 0.5981], ["Nb", 0.7911, 0.5155, 0.5197], ["Nb", 0.2596, 0.4969, 0.6792], ["O", 0.6487, 0.2431, 0.7088], ["O", 0.4361, 0.731, 0.9328], ["O", 0.6379, 0.8264, 0.0426], ["O", 0.8025, 0.6337, 0.4188], ["O", 0.5819, 0.7459, 0.7164], ["O", 0.1898, 0.8443, 0.7631], ["O", 0.5958, 0.5698, 0.2989], ["O", 0.5043, 0.3252, 0.8659], ["O", 0.5605, 0.5638, 0.8272], ["O", 0.0389, 0.0946, 0.7126], ["O", 0.0038, 0.1509, 0.9944], ["Al", 0.9849, 0.0244, 0.3788], ["Al", 0.3108, 0.659, 0.9822], ["O", 0.6607, 0.398, 0.4575], ["O", 0.2626, 0.4097, 0.1855], ["O", 0.4586, 0.3674, 0.2543], ["O", 0.7982, 0.0377, 0.7134], ["Al", 0.6799, 0.6346, 0.7641], ["O", 0.9973, 0.7743, 0.0184], ["Al", 0.2473, 0.9474, 0.4021], ["Al", 0.3292, 0.2591, 0.2064], ["Nb", 0.11, 0.8319, 0.8999], ["Al", 0.4713, 0.6812, 0.7958], ["O", 0.2484, 0.4759, 0.5141], ["O", 0.9933, 0.7648, 0.3938], ["O", 0.8595, 0.3632, 0.4408], ["O", 0.6606, 0.0284, 0.1797], ["Al", 0.9972, 0.6708, 0.6676], ["O", 0.4244, 0.1279, 0.7316], ["O", 0.1183, 0.4334, 0.7297], ["Nb", 0.7452, 0.906, 0.1469], ["Al", 0.496, 0.6655, 0.3347], ["O", 0.5602, 0.014, 0.3652]]}, "run_times": ["r²SCAN and HSE06 on the channel's crystal in our DFT code (8 atoms): 8 s on 16 vCPUs (Intel Xeon).", "melt and quench of the insulator on the channel with PET-MAD, 10 runs (292 atoms): 1,236 to 1,705 s each on 16 vCPUs (AMD EPYC, Intel Xeon).", "r²SCAN relaxation of the stack in our DFT code, 10 runs (388 atoms): 157 to 416 s each on 16 vCPUs (AMD EPYC, Intel Xeon).", "melt, quench and vibrations of the glass with PET-MAD, on its energy's gradient, 6 runs (112 atoms): 5,863 to 6,122 s each on 4 vCPUs (AMD EPYC).", "r²SCAN relaxation of the glass in our DFT code, 6 runs (112 atoms): 132 to 457 s each on 16 vCPUs (AMD EPYC).", "levels of the glass in our DFT code, once with HSE06 and twice with dielectric-dependent PBE0, 6 runs (112 atoms): 163 to 801 s each on 16 vCPUs (AMD EPYC, Intel Xeon)."]}